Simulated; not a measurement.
{"formula": "CrV6Sb3O24", "space_group": "R3", "property": "effective masses", "method": {"name": "r²SCAN+U without spin–orbit coupling or phonons, as the bare bands' conductivity masses, averaged over each edge's carriers at 300 K", "program": "The DFT code and BoltzTraP2 26.3.1"}, "notes": ["A carrier's mass is the harmonic mean over directions.", "The distance to the next band is the least at one k-point, among the states within 0.1 eV of the edge.", "A density-of-states mass is that of one band with both spins which would hold as many carriers.", "The moments are held in their order, which a real crystal may have lost at 300 K. Another order, even of nearly the same energy, can halve or double a heavy mass.", "These masses can depend strongly on the U, and with the same U two codes differed by a quarter in one of our tests. Real carriers in such a crystal may hop as small polarons, which are left out.", "Coordinates of k are in the reciprocal axes of the conventional cell.", "The remaining notes are on the crystal's structure and ground state.", "In our tests on oxides, the gap in r²SCAN with a U missed measured ones by 0.5 eV on average, and was about as often too wide as too narrow.", "r²SCAN+U can choose the wrong magnetic order, or give one to a crystal that really has none."], "caution": "Some of these results are doubtful; see the notes after them.", "values": {"electron_mass_mₑ": 2.2, "electron_masses_by_direction_mₑ": {"in the ab plane": 1.7, "along c": 5.4}, "electron_density_of_states_mass_mₑ": 1.4, "effective_density_of_conduction_states_at_300_K_per_cm3": 4.4e+19, "conduction_bottom_at": "zone-boundary point k = (0, 0, 1.5)", "distance_to_the_next_conduction_band_of_its_spin_eV": 0.27, "distance_to_the_conduction_bottom_of_the_other_spin_eV": 0.07, "hole_mass_mₑ": 27, "hole_masses_by_direction_mₑ": {"in the ab plane": 42, "along c": 15}, "hole_density_of_states_mass_mₑ": 11, "effective_density_of_valence_states_at_300_K_per_cm3": 9.2e+20, "valence_top_at": "near k = (0, 0, 1.14)", "distance_to_the_next_valence_band_of_its_spin_eV": 0.0, "distance_to_the_valence_top_of_the_other_spin_eV": 0.78}, "structure": {"cell": {"a": 8.875, "c": 23.284}, "sites": [["Cr", "3a", 0, 0, -0.0045], ["V", "9b", 0.002, 0.2825, 0.1036], ["V", "9b", 0.0074, 0.7197, 0.6029], ["Sb", "3a", 0, 0, 0.2091], ["Sb", "3a", 0, 0, 0.4985], ["Sb", "3a", 0, 0, 0.7133], ["O", "9b", 0.071, 0.8628, 0.2558], ["O", "9b", -0.0154, 0.1692, 0.7629], ["O", "9b", 0.01, 0.1842, 0.0445], ["O", "9b", 0.0792, 0.8711, 0.5476], ["O", "9b", 0.1971, 0.4617, 0.8265], ["O", "9b", 0.1546, 0.6611, 0.6123], ["O", "9b", 0.2073, 0.4588, 0.1169], ["O", "9b", 0.1553, 0.6724, 0.3318]], "relaxed_in": "r²SCAN+U (U = 1 eV on Cr and 1 eV on V)", "starting_structure": "a guess, made by putting other elements into another crystal's structure, and relaxing or resizing it with learned potentials"}, "ground_state": {"method": "r²SCAN+U", "program": "dft", "energy_above_hull_meV_per_atom": 0, "magnetic_order": "ferromagnetic", "kind_of_order_is_decided_in_this_method": false}, "notes_on_the_results": {"notes": ["The remaining notes are on the crystal's structure and ground state.", "The crystal's relaxation moved far from the starting structure.", "The magnetic order is undecided, since the lowest states are too close to rank with confidence. The spins lie 8.9 Å or more apart and hardly couple, so they would be paramagnetic at all but the lowest temperatures.", "The gap depends on the order: in r²SCAN+U and on the same k-points, another state, with opposed spins and no net moment, has a gap that is 0.06 eV wider."], "on_the_method": {"known_error": "We have no test on magnets or on bands as narrow as its holes', whose masses depend strongly on the functional and the U, and whose real carriers often hop as small polarons."}}, "run_times": {"this_property": ["r²SCAN+U single point with band energies, 6 runs (34 atoms, 108 k-points, spin-polarised): from 44 s (bands at 1 k-point) to 6.3 min (bands at 320 k-points) on 16 vCPUs (AMD EPYC), summing to 18 min.", "BoltzTraP2, band interpolation and Boltzmann transport (34 atoms, 9 bands, 158 irreducible k-points): 4 s on 4 vCPUs (Intel Xeon).", "Together these used 4.8 vCPU-hours."]}}